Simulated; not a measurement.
{"formula": "Sc2Br3", "space_group": "C2/m", "property": "electric field gradients and quadrupole couplings", "method": {"name": "r²SCAN+rVV10", "program": "our DFT code", "known_error": "In our tests on 74 crystals, 83 quadrupole couplings of various elements lay typically 10% from the measured ones, and within 25% four times in five, though small ones can be far off."}, "notes": ["The gradients are for atoms at rest. Vzz is the tensor's principal value of largest size. A coupling is the size of eQVzz/h, for the isotope's tabulated quadrupole moment Q (Stone, IAEA, INDC(NDS)-0833, 2021). A site's number counts its element's sites in the structure's order."], "caution": "Some of these results are doubtful; see the notes after them.", "values": {"sites": {"Sc1": {"Vzz_1e21_V_per_m2": 3.68, "asymmetry": 0.07, "isotope": "45Sc", "quadrupole_coupling_size_MHz": 19.6, "highest_NQR_line_MHz": 4.2}, "Sc2": {"Vzz_1e21_V_per_m2": 0.69, "asymmetry": 0.99, "isotope": "45Sc", "quadrupole_coupling_size_MHz": 3.69, "highest_NQR_line_MHz": 0.708}, "Br1": {"Vzz_1e21_V_per_m2": 6.1, "asymmetry": 0.28, "Vzz_axis": "at 35° to its shortest bond (to Sc)", "isotope": "79Br", "quadrupole_coupling_size_MHz": 45.6, "highest_NQR_line_MHz": 23.1}, "Br2": {"Vzz_1e21_V_per_m2": 7.35, "asymmetry": 0.26, "Vzz_axis": "at 32° to its shortest bond (to Sc)", "isotope": "79Br", "quadrupole_coupling_size_MHz": 54.9, "highest_NQR_line_MHz": 27.7}, "Br3": {"Vzz_1e21_V_per_m2": -5.91, "asymmetry": 0.12, "Vzz_axis": "at 88° to its shortest bond (to Sc)", "isotope": "79Br", "quadrupole_coupling_size_MHz": 44.1, "highest_NQR_line_MHz": 22.1}}}, "structure": {"cell": {"a": 16.684, "b": 3.637, "c": 9.739, "beta": 109.71}, "sites": [["Sc", "4i", 0.0782, 0, 0.2504], ["Sc", "4i", 0.4192, 0, 1.0341], ["Br", "4i", 0.0806, 0, 0.752], ["Br", "4i", 0.2005, 0, 0.1325], ["Br", "4i", 0.3597, 0, 0.5436]], "relaxed_in": "r²SCAN+rVV10", "starting_structure": "a calculated one, made by putting other elements into a structure from the Materials Project or the Crystallography Open Database and relaxing it with the learned potential PET-OMat"}, "ground_state": {"method": "r²SCAN+rVV10", "program": "our DFT code", "energy_above_hull_meV_per_atom": 0, "magnetic_order": "none"}, "repeats": [{"of": "a calculation of field gradients", "report": ["Electric field gradients at Br, by VASP in r²SCAN+rVV10, for the crystal at rest. Vzz is the tensor's principal value of largest size, in 10²¹ V/m², and η its asymmetry. C_Q is the size of eQVzz/h, for ⁷⁹Br, which has spin 3/2 and Q = +308.7 mb. Every atom is held where it was in our DFT code's calculation of the field gradients.", "Br1: Vzz = +6.03 at 35° to its shortest bond (to Sc) and η = 0.27, so ⁷⁹Br has C_Q = 45.0 MHz and its NQR line at 22.8 MHz.", "Br2: Vzz = +7.26 at 32° to its shortest bond (to Sc) and η = 0.26, so ⁷⁹Br has C_Q = 54.2 MHz and its NQR line at 27.4 MHz.", "Br3: Vzz = −5.86 at 88° to its shortest bond (to Sc) and η = 0.11, so ⁷⁹Br has C_Q = 43.7 MHz and its NQR line at 21.9 MHz.", "Of these sites Br2 counts, since its gradient is the largest.", "Vzz at other sites: Sc1 +3.74, Sc2 +0.84 (with η = 0.85, so of unsure sign).", "In our tests in r²SCAN, gradients of over 10²¹ V/m² differed between the two codes by 2.5% in the median, and by 14% or more at one site in ten.", "The number of sites follows from the structure, which the repeat holds, so it isn't checked."]}], "notes_on_the_results": {"notes": ["By Löwdin's projections, Br1's p orbital along the axis of Vzz holds 1.76 electrons, and the two across it 1.81 each on average; Br2's p orbital along the axis of Vzz holds 1.77 electrons, and the two across it 1.82 each on average; Br3's p orbital along the axis of Vzz holds 1.87 electrons, and the two across it 1.79 each on average. These counts move charge from anions to cations, so they compare only between sites with like neighbours, and to about 0.03 electron. In our tests an imbalance of under 0.2 electron followed the gradient poorly.", "Where the asymmetry is near 1, Vzz's sign and axis say little.", "The remaining notes are on the crystal's structure and ground state.", "The crystal's relaxation moved far from the starting structure.", "An estimate puts this formula's other structure higher. It rests on a stored DFT result in our DFT code's r²SCAN, shifted by a fit to the scale of our DFT code's r²SCAN+rVV10. Only the shift depends on a structure that a learned potential relaxed.", "At its size, the gap in r²SCAN+rVV10 is typically 20 to 40% too narrow, by our tests, and can be under half the real one."]}, "run_times": {"this_property": ["Our DFT code, r²SCAN+rVV10 single point with electric field gradients (10 atoms, 144 k-points): 5 s on 16 vCPUs (Intel Xeon).", "Our DFT code, r²SCAN+rVV10 single point (10 atoms, 144 k-points): 11 s on 16 vCPUs (Intel Xeon).", "Together these used 4.3 vCPU-minutes."]}}